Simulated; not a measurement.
{"formula": "AgSbO3", "space_group": "Fd-3m", "property": "the band gap in LAK, TASK, mTASK or HLE17, semilocal stand-ins for a hybrid", "method": {"name": "a meta-GGA made for gaps, starting from the crystal as relaxed in r²SCAN", "program": "VASP 6.6.1", "settings": {"functional": "HLE17"}, "run_in": "HLE17", "in_general": "Each meta-GGA is self-consistent on the ground state's structure and magnetic order, without spin–orbit coupling. Against measured gaps, our mean signed errors for s–p semiconductors and for insulators over 4.5 eV were: TASK +0.1 and −0.5 eV, mTASK +0.4 and +0.5, LAK −0.2 and −2.4, HLE17 −0.3 and −1.7, and r²SCAN −0.6 and −2.5. All were low for oxides with empty d shells, and TASK averaged −0.7 in oxides and fluorides. VASP gives the levels, and our own scripts find the band edges. Any check in GPAW calls Libxc through a wrapper of our own for LAK and HLE17, and makes some of its PAW files afresh.", "caveats": ["HLE17's authors scaled its exchange and correlation empirically, partly to match semiconductors' measured band gaps, and this crystal may have been among those used."]}, "structure": {"origin_choice": 2, "cell": {"a": 10.285}, "sites": [["Ag", "16c", 0, 0, 0], ["Sb", "16d", 0.5, 0.5, 0.5], ["O", "48f", 0.4257, 0.125, 0.125]], "relaxed_in": "r²SCAN", "starting_structure": "a measured one from the Crystallography Open Database"}, "values": {"band_gap_in_HLE17_in_eV": 0.95, "excess_of_the_least_direct_gap_over_the_band_gap_in_HLE17_in_eV": 0.02}, "notes_on_the_results": {"notes": ["Band gap in HLE17, by VASP, on the structure that r²SCAN gave: 0.95 eV, indirect, from L to Γ. The least direct gap is 0.97 eV, at Γ.", "Band gap in r²SCAN itself, by our DFT code in the ground state: 0.95 eV, direct, at Γ."]}, "run_times": {"this_calculation": ["VASP, HLE17 ground state and band-edge search (20 atoms, 4×4×4 k-mesh): 8.7 min on 16 vCPUs (AMD EPYC)."]}}